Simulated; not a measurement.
{"material": "amorphous SiO₂/largely crystalline HfO₂ with an oxide layer of 75% Sm and 25% Al", "family": "dipole layers between amorphous silica and largely crystalline hafnia", "design": {"dopant": "Sm", "codopant": "Al", "share": 25}, "added_cations_1e14_per_cm2": {"Al": 1.81, "Sm": 5.44}, "method": "Learned potentials made this structure. NEP89 quenched the two films, and PET-MAD relaxed them, and then, with every mass set to 25 u, melted the middle of the stack at 5000 K, held it at 3200 K for 4.5 ps, cooled it to 1400 K in 9 ps and then to 100 K, and relaxed it. r²SCAN in our DFT code at 500 eV (PAW, Γ point, dipole correction) then relaxed it for up to 12 steps, towards 0.12 eV/Å. Atoms tagged 0 stayed where the potentials put them, and those tagged 2 moved as one body. The undoped stacks' and crystalline oxides' values were calculated beforehand in our DFT code, with the same PAW files. A threshold shift is the vacuum step of a blank, which is the same stack with a layer of HfO₂, less this stack's. The learned potential is poor for open 4f shells, so it melted Y in place of Sm, and only the DFT relaxation tells the two apart. There Sm is trivalent, with its 4f electrons held in the core, so their levels are left out of the gap.", "check_against_measurements": "This method missed its check: for six elements, differences between mean shifts were 0.32 V off, where 0.25 was allowed and predicting no change gives 0.44. That supports a large change's direction, and not its size. The other quantities are unchecked. Measured with Al alone, in other stacks: +40 mV for each 10¹⁴/cm² (Suarez-Segovia et al., IEEE Electron Device Letters), and +0.12 V for 0.56 nm of its oxide (Zheng et al., IEEE Transactions on Electron Devices, 2022). No measured shift was compared for Sm.", "limits": "There is no silicon channel, gate metal or fixed charge, and the layer was put at the interface by hand. The potentials have no explicit long-range electrostatics. PET-MAD's energies favour large dipoles more than r²SCAN's do, so it probably exaggerates differences between layers. The slab's free faces can set its gap. The melt's height is fixed by an assumed volume for each oxide, which the added thickness mostly repeats.", "note": "This is one small glass. Its step scatters from glass to glass by 0.6 to 1.2 V, depending on the layer, so only the mean of many is a prediction. A state's shares are as our DFT code divides it among the atoms, and another division would give other shares.", "caution": "Some of these results are doubtful; see the notes after them.", "zero_of_the_shifts": "The blank only adds HfO₂ to HfO₂, which should shift nothing, yet its vacuum step lies 0.26 ± 0.05 V from that of the stack with no layer, for an unknown cause. So the zero of these shifts is unsure by about that much, and those from the blank were mostly more negative than the measured ones.", "threshold_shift_of_all_cells_V": {"mean": -0.41, "standard_error": 0.08, "cells": 128, "mean_from_the_stack_with_no_layer": -0.145}, "r2SCAN": {"vacuum_step_hafnia_less_silica_eV": -1.642, "slab_gap_eV": 4.429, "highest_filled_state_shares": {"O": 0.95, "Si": 0.02, "Hf": 0.01, "Sm": 0.02, "Al": 0.01}, "lowest_empty_state_shares": {"O": 0.4, "Si": 0.0, "Hf": 0.6, "Sm": 0.0, "Al": 0.0}, "threshold_shift_V": -0.215, "largest_force_left_eV_per_angstrom": 0.117, "dopants": {"Al": {"effective_coordination_number": 3.96, "oxygen_bond_angstrom": 1.771, "share_of_its_oxygens_on_Si": 0.43, "share_of_its_oxygens_on_Hf": 0.29}, "Sm": {"effective_coordination_number": 4.85, "oxygen_bond_angstrom": 2.291, "share_of_its_oxygens_on_Si": 0.54, "share_of_its_oxygens_on_Hf": 0.46}}, "Si_O_Si_bridges": 40, "oxygens_on_one_Si": 16, "O_O_bonds": 0}, "structure_from_the_learned_potentials": {"cell_angstrom": [10.5, 10.5, 29.0], "elements": "O O Si O Si O O O O O Si Si O O O O O O O Si O O Si O O O O O Si O O O O Si O Si O Si O O Si O O O Si O O O Si O Si Si Si Si Si O O O O O O O O O Si Si Si Si O Si O Si Hf O O O Hf Hf O O O O O O Hf Hf O O O O O O O O O O O O O O O Hf Hf O O Hf Hf O O Hf Hf O O O Hf O O Hf Hf Hf O Hf O O O O O Hf O O Hf Hf O Hf O O O O Hf Hf O O Hf Hf O Sm Sm O Sm O O O O Al O O O Sm Al O O O Sm Sm", "tags": "00010011011110000011101100110101000001010110010010111111110011111000000011221221212122212111122122222211211112222122112211212112221121111212111211111111111111111111", "positions_angstrom": [[3.497, 2.172, 6.194], [4.709, 10.22, 8.52], [0.591, 2.062, 8.555], [7.415, 2.572, 9.16], [2.102, 1.363, 6.204], [1.678, 7.81, 5.096], [8.589, 0.464, 10.44], [3.101, 4.35, 11.524], [9.574, 1.588, 8.212], [8.266, 8.768, 12.125], [6.968, 4.008, 9.702], [8.972, 3.598, 16.543], [5.748, 4.059, 10.807], [1.025, 2.388, 5.538], [9.637, 4.157, 6.286], [4.038, 8.484, 5.748], [7.383, 0.137, 8.163], [5.687, 0.768, 6.354], [4.634, 8.652, 10.703], [4.579, 5.0, 11.459], [9.548, 6.798, 10.575], [10.448, 8.305, 8.829], [4.699, 1.049, 9.535], [7.696, 4.048, 15.698], [1.365, 6.654, 7.476], [8.922, 6.267, 7.907], [8.284, 4.382, 10.671], [2.341, 7.805, 9.751], [2.509, 8.99, 5.854], [7.745, 8.134, 9.314], [2.26, 10.498, 5.328], [3.297, 1.314, 10.262], [4.19, 7.248, 8.124], [8.236, 1.189, 9.031], [9.948, 6.637, 5.561], [6.011, 10.142, 7.495], [7.526, 5.428, 5.867], [3.954, 7.544, 9.723], [5.747, 3.474, 6.268], [3.075, 7.796, 16.853], [4.978, 2.168, 6.808], [8.906, 2.019, 16.962], [0.73, 1.784, 10.131], [4.911, 2.234, 8.451], [9.001, 5.64, 6.415], [4.378, 2.09, 15.733], [5.216, 6.1, 6.228], [1.629, 1.094, 7.752], [1.706, 3.949, 12.205], [0.963, 3.523, 7.915], [4.291, 0.772, 14.85], [9.111, 7.384, 9.074], [0.116, 4.603, 14.421], [1.95, 1.275, 11.088], [9.321, 4.774, 11.85], [4.421, 6.177, 10.402], [1.683, 10.314, 11.688], [1.775, 2.336, 12.286], [6.573, 4.87, 8.321], [2.074, 9.091, 7.406], [4.946, 5.508, 12.978], [5.812, 0.84, 10.625], [8.174, 9.902, 16.066], [9.463, 4.026, 13.329], [9.208, 7.473, 12.03], [6.244, 4.941, 6.714], [4.938, 7.596, 6.756], [1.471, 7.997, 8.402], [6.199, 8.6, 7.028], [1.042, 6.544, 5.877], [1.518, 5.007, 5.593], [0.704, 3.779, 6.313], [9.878, 9.051, 19.765], [7.966, 10.253, 20.233], [6.311, 6.427, 22.089], [9.811, 3.904, 21.899], [6.422, 4.016, 19.746], [8.06, 5.311, 22.381], [8.056, 9.191, 23.835], [1.143, 10.466, 20.282], [6.31, 3.902, 21.897], [8.027, 5.252, 20.235], [2.81, 6.426, 22.091], [2.814, 10.156, 18.195], [4.56, 5.312, 22.381], [1.059, 0.064, 22.367], [8.063, 6.752, 23.901], [6.247, 2.45, 18.55], [9.809, 1.183, 22.081], [6.181, 5.329, 18.203], [6.152, 7.86, 17.764], [9.747, 0.763, 13.93], [4.566, 4.661, 20.286], [4.558, 9.192, 23.839], [4.56, 6.751, 23.904], [8.414, 7.843, 19.108], [6.307, 9.155, 21.886], [4.558, 3.938, 23.85], [9.81, 6.429, 22.079], [4.558, 1.496, 23.896], [9.81, 9.158, 21.884], [6.311, 7.901, 23.472], [4.376, 6.512, 17.614], [4.593, 10.194, 20.223], [2.81, 9.152, 21.885], [7.754, 6.476, 17.79], [9.759, 4.147, 19.786], [1.034, 8.028, 19.449], [5.132, 0.425, 13.538], [1.059, 5.312, 22.38], [9.81, 7.899, 23.466], [1.061, 3.938, 23.852], [1.059, 1.495, 23.898], [3.094, 5.113, 18.078], [2.81, 7.901, 23.472], [2.809, 1.178, 22.08], [1.009, 5.124, 20.294], [2.436, 9.549, 16.218], [9.81, 2.645, 23.479], [6.31, 2.644, 23.478], [1.588, 4.397, 13.751], [1.276, 1.123, 18.606], [8.058, 3.938, 23.854], [7.724, 6.931, 15.862], [2.808, 3.902, 21.896], [4.366, 7.678, 19.49], [1.2, 0.75, 16.636], [4.558, 0.062, 22.365], [1.055, 6.75, 23.901], [6.309, 1.179, 22.083], [7.956, 1.134, 18.634], [2.671, 4.069, 19.642], [8.059, 1.496, 23.9], [2.805, 8.889, 19.794], [0.636, 2.947, 19.004], [6.382, 10.404, 18.198], [4.953, 6.139, 15.618], [1.058, 9.19, 23.838], [9.862, 0.242, 15.758], [8.06, 0.065, 22.366], [2.642, 7.557, 13.866], [0.054, 8.067, 12.724], [6.139, 9.021, 19.61], [2.81, 2.644, 23.475], [0.046, 6.171, 14.73], [6.902, 5.511, 14.482], [4.617, 1.253, 17.781], [8.357, 2.662, 19.87], [6.791, 9.446, 10.661], [2.815, 0.08, 14.453], [5.284, 8.13, 13.811], [0.626, 8.974, 15.386], [9.838, 0.08, 18.419], [4.214, 6.766, 14.14], [10.382, 3.716, 15.739], [9.058, 4.681, 17.826], [3.045, 2.207, 18.985], [3.736, 9.417, 12.7], [0.882, 7.612, 14.245], [0.406, 4.597, 11.396], [8.542, 6.112, 12.648], [4.561, 10.11, 16.09], [6.405, 8.841, 15.728], [9.962, 10.358, 12.102]]}, "structure_after_r2SCAN": {"cell_angstrom": [10.5, 10.5, 29.0], "elements": "O O Si O Si O O O O O Si Si O O O O O O O Si O O Si O O O O O Si O O O O Si O Si O Si O O Si O O O Si O O O Si O Si Si Si Si Si O O O O O O O O O Si Si Si Si O Si O Si Hf O O O Hf Hf O O O O O O Hf Hf O O O O O O O O O O O O O O O Hf Hf O O Hf Hf O O Hf Hf O O O Hf O O Hf Hf Hf O Hf O O O O O Hf O O Hf Hf O Hf O O O O Hf Hf O O Hf Hf O Sm Sm O Sm O O O O Al O O O Sm Al O O O Sm Sm", "tags": "00010011011110000011101100110101000001010110010010111111110011111000000011221221212122212111122122222211211112222122112211212112221121111212111211111111111111111111", "positions_angstrom": [[3.497, 2.172, 6.194], [4.709, 10.22, 8.52], [0.591, 2.062, 8.555], [7.414, 2.572, 9.079], [2.102, 1.363, 6.204], [1.678, 7.81, 5.096], [8.586, 0.503, 10.462], [2.85, 4.046, 11.456], [9.574, 1.588, 8.212], [8.392, 8.635, 12.165], [6.836, 3.93, 9.662], [8.744, 2.978, 16.501], [5.521, 3.905, 10.645], [1.025, 2.388, 5.538], [9.637, 4.157, 6.286], [4.038, 8.484, 5.748], [7.383, 0.137, 8.163], [5.687, 0.768, 6.354], [4.667, 8.454, 10.643], [4.33, 4.718, 11.402], [9.572, 6.704, 10.517], [10.448, 8.305, 8.829], [4.726, 1.046, 9.532], [7.437, 3.338, 15.67], [1.365, 6.654, 7.476], [8.922, 6.267, 7.907], [8.038, 4.311, 10.748], [2.326, 7.765, 9.756], [2.509, 8.99, 5.854], [7.762, 8.153, 9.37], [2.26, 10.498, 5.328], [3.34, 1.307, 10.283], [4.19, 7.248, 8.124], [8.236, 1.189, 9.031], [9.948, 6.637, 5.561], [6.011, 10.142, 7.495], [7.526, 5.428, 5.867], [3.915, 7.392, 9.704], [5.747, 3.474, 6.268], [2.978, 7.232, 16.853], [4.978, 2.168, 6.808], [8.767, 1.417, 16.969], [0.78, 1.754, 10.11], [4.911, 2.234, 8.451], [9.001, 5.64, 6.415], [4.105, 1.567, 15.403], [5.216, 6.1, 6.228], [1.629, 1.094, 7.752], [1.501, 3.605, 12.205], [0.963, 3.523, 7.915], [3.982, 0.209, 14.588], [9.108, 7.383, 9.074], [-0.145, 4.186, 14.444], [1.972, 1.091, 11.014], [9.14, 4.564, 11.88], [4.11, 6.012, 10.488], [1.685, 10.08, 11.437], [1.629, 1.983, 12.334], [6.573, 4.87, 8.321], [2.074, 9.091, 7.406], [4.712, 5.04, 12.952], [5.874, 0.905, 10.586], [7.982, 9.391, 16.024], [9.132, 3.753, 13.337], [9.28, 7.308, 11.996], [6.244, 4.941, 6.714], [4.938, 7.596, 6.756], [1.471, 7.997, 8.402], [6.199, 8.6, 7.028], [1.042, 6.544, 5.877], [1.518, 5.007, 5.593], [0.704, 3.779, 6.313], [9.682, 8.4, 19.71], [7.708, 9.594, 20.159], [6.055, 5.742, 22.044], [9.555, 3.22, 21.855], [6.173, 3.342, 19.711], [7.805, 4.627, 22.337], [7.801, 8.506, 23.79], [0.904, 9.802, 20.243], [6.055, 3.218, 21.853], [7.767, 4.582, 20.176], [2.555, 5.742, 22.046], [2.638, 9.531, 18.162], [4.304, 4.628, 22.336], [0.803, -0.62, 22.322], [7.808, 6.067, 23.857], [6.086, 1.818, 18.455], [9.554, 0.499, 22.036], [5.93, 4.638, 18.184], [5.947, 7.171, 17.849], [9.639, 0.45, 14.092], [4.312, 4.001, 20.236], [4.302, 8.507, 23.794], [4.305, 6.067, 23.86], [8.278, 7.164, 19.078], [6.052, 8.47, 21.841], [4.303, 3.253, 23.806], [9.555, 5.745, 22.035], [4.302, 0.812, 23.851], [9.555, 8.473, 21.839], [6.055, 7.217, 23.427], [4.165, 5.838, 17.625], [4.338, 9.537, 20.207], [2.555, 8.468, 21.84], [7.534, 5.792, 17.844], [9.513, 3.46, 19.75], [0.82, 7.38, 19.375], [4.766, -0.168, 13.241], [0.803, 4.628, 22.335], [9.555, 7.215, 23.422], [0.805, 3.254, 23.807], [0.804, 0.811, 23.853], [2.831, 4.454, 18.014], [2.555, 7.216, 23.428], [2.554, 0.494, 22.035], [0.74, 4.476, 20.256], [2.278, 8.962, 16.182], [9.554, 1.961, 23.435], [6.054, 1.96, 23.433], [1.32, 4.024, 13.75], [1.096, 0.487, 18.594], [7.803, 3.253, 23.809], [7.55, 6.268, 15.936], [2.553, 3.218, 21.852], [4.118, 7.012, 19.492], [1.097, 0.21, 16.626], [4.303, -0.622, 22.321], [0.8, 6.066, 23.857], [6.054, 0.495, 22.039], [7.728, 0.462, 18.565], [2.406, 3.439, 19.6], [7.804, 0.811, 23.855], [2.584, 8.242, 19.743], [0.419, 2.293, 18.994], [6.108, 9.754, 18.095], [4.785, 5.507, 15.65], [0.803, 8.506, 23.793], [9.71, -0.309, 15.826], [7.804, -0.619, 22.322], [2.444, 6.954, 14.003], [0.156, 7.736, 12.742], [5.875, 8.414, 19.581], [2.554, 1.96, 23.431], [-0.223, 5.731, 14.818], [6.786, 4.915, 14.393], [4.373, 0.805, 17.531], [8.13, 1.965, 19.833], [6.73, 9.416, 10.839], [2.497, -0.522, 14.33], [5.087, 7.561, 13.856], [0.425, 8.421, 15.476], [9.639, -0.577, 18.336], [4.039, 6.206, 14.222], [10.136, 3.203, 15.686], [8.819, 4.022, 17.803], [2.828, 1.59, 18.953], [3.337, 8.718, 12.557], [0.694, 7.105, 14.316], [0.188, 4.264, 11.424], [8.569, 5.971, 12.62], [4.309, 9.617, 15.892], [6.191, 8.245, 15.814], [9.995, 10.32, 12.112]]}, "notes_on_the_results": {"known_limit": "Where our DFT code holds a lanthanide's 4f shell in the core, it uses pslibrary's PAW files with an added f projector. That projector was set by agreement with VASP, so a repeat in VASP isn't wholly independent. "}, "run_times": ["melt and quench of 2 cells with the learned potential PET-MAD, 64 runs (164 atoms): 2,030 to 4,439 s each on 4 vCPUs (AMD EPYC, Intel Xeon).", "r²SCAN relaxation in our DFT code, 128 runs (164 atoms): 111 to 1,265 s each on 16 vCPUs (AMD EPYC, Intel Xeon).", "HSE06 single point in our DFT code, 4 runs (164 atoms): 467 to 897 s each on 16 vCPUs (AMD EPYC, Intel Xeon)."]}